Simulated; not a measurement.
{"formula": "Ba5Ga5Ge", "space_group": "P-6m2", "property": "optical response and colour of a metal", "method": {"name": "r²SCAN", "program": "dft", "known_error": "In our tests on 21 metals, its reflectance near 633 nm missed the measured one by 4 percentage points in the median, but by 19 to 28 in copper, TiN and AuAl₂, and in an earlier test by 38 in VN."}, "notes": ["The spectrum is that of independent particles, without local fields or spin–orbit coupling. The free electrons' damping isn't calculated, but taken as 0.1 eV. The transitions between bands are smeared by 0.1 eV, and their lifetimes, which would smooth peaks and dips, are left out.", "A reflectance is a flat surface's at normal incidence, and the colour is that of its mirror reflection in daylight. They and ε are means over polarisations. The film is free-standing and has that mean ε, and the sunlight is AM1.5G. The sphere is far smaller than the wavelength, and a value for a range is a mean over photon energy. The dip is the lowest clear local minimum from 390 to 750 nm, and its place is only rough.", "The lowest plasmon is taken as the first energy at which ε₁ rises through zero with an ε₂ under 2, or under 5 if that zero is sharp. The strongest peak of energy loss can lie far higher. Over 8 eV ε₁ often grazes zero, so the plasmon can be many eV wide, and another zero could have counted. Its energy hasn't been tested against measurement."], "structure": {"cell": {"a": 5.998, "c": 10.683}, "sites": [["Ba", "1a", 0, 0, 0], ["Ba", "2h", "1/3", "2/3", 0.3253], ["Ba", "2i", "2/3", "1/3", 0.2029], ["Ga", "2g", 0, 0, 0.3326], ["Ga", "3k", 0.8138, 0.1862, 0.5], ["Ge", "1c", "1/3", "2/3", 0]], "relaxed_in": "r²SCAN", "starting_structure": "a calculated one from the Alexandria database"}, "values": {"unscreened_plasma_energy_of_free_electrons_eV": 2.45, "least_unscreened_plasma_energy_over_polarisations_eV": 2.18, "polarisation_of_plasmon_and_onset": "across c", "lowest_plasmon_eV": 9.88, "interband_onset_eV": null, "reflectance_percent": {"450 nm": 49, "550 nm": 50, "633 nm": 50, "650 nm": 51}, "permittivity_at_633_nm": {"ε1": 4.5, "ε2": 20}, "dip_in_reflectance": {"wavelength_nm": 480, "reflectance_percent": 46}, "interband_ε2": {"0.5 eV": 7.9, "0.75 eV": 16, "1 eV": 20, "1.25 eV": 28, "1.5 eV": 20, "2 eV": 20, "3 eV": 16, "5 eV": 4.1}, "colour_CIELAB": {"L*": 76, "a*": 1, "b*": 1, "C*": 2}, "sunlight_absorbed_by_an_opaque_piece_percent": 50, "daylight_through_a_10_nm_film_percent": 25, "width_of_hyperbolic_range_eV": 0.0, "absorption_of_a_small_sphere_in_water_um2_per_um3": {"400 to 700 nm": 14, "700 to 1350 nm": 4.6}, "mean_interband_ε2_from_800_to_2500_nm": 20}, "ground_state": {"method": "r²SCAN", "program": "dft", "energy_above_hull_meV_per_atom": 25, "magnetic_order": "none"}, "notes_on_the_results": {"notes": ["The free electrons' plasma energy is 2.45 eV (2.6 across c and 2.2 along c). The plasmon is given for light polarised across c, where the crystal conducts best. That polarisation's ε₁ first rises through zero at 0.46 eV, but with an ε₂ of 15 that is too damped to count as a plasmon. The lowest zero that is sharp, or has little loss, is the plasmon at 9.88 eV.", "Up to 8 eV, the mean ε₂ of the transitions between bands has a local peak of 28 at 1.2 eV. For light polarised across c, the ε₂ of the transitions between bands is already over 1 at 0.3 eV, the lowest energy that is looked at, so no onset is given. A clear window, in which it stays under 1 just above the plasmon, is looked for only where the plasmon lies under 5 eV.", "At 633 nm, depending on the polarisation, it reflects 53% across c and 44% along c, a contrast of 9 points.", "The absorption of a small sphere of it in water has no strong, clear peak between 0.5 and 5 eV, but rises to 123 μm² per μm³ by 5 eV. The sphere's plasmon needs ε₁ near −3.5 and a small ε₂.", "From 2.77 eV to 3.11 eV, ε₁ is negative for one polarisation and positive for another, and that is the widest of several such stretches. But to count as hyperbolic it has to be larger in size than ε₂ in both, and no such range is 0.05 eV wide. Within that stretch it comes nearest at 3.00 eV, where ε is −2.1 + 15i across c and 2.8 + 18i along c."]}, "run_times": {"this_property": ["r²SCAN single point with independent-particle optics (11 atoms, 256 k-points, 180 bands, k·p interpolation between the k-points): 2.3 min on 4 vCPUs (AMD EPYC)."]}}